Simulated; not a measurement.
{"material": "amorphous Nb₀.₇Ti₀.₃O₂.₃₅ on 4H-SiC", "family": "amorphous insulators on GaN and silicon carbide", "design": {"channel": "4H-SiC", "host": "Nb", "guest": "Ti", "share": 0.3, "nitrogen": 0}, "what": "one cell of amorphous Nb₀.₇Ti₀.₃O₂.₃₅", "formula": "Nb22Ti9O73", "method": "Quenched from the melt with the learned potential PET-MAD, which also gave the vibrations, and relaxed with its cell in r²SCAN (our DFT code). The gap with vibrations is from one snapshot, so its difference from the gap at rest is noisy. A gap is at Γ. It passes over one filled level for every 20 anions, and up to as many empty ones that are spread over fewer than ten atoms. The optical permittivity is from r²SCAN in VASP.", "check_against_measurements": {"summary": "Barriers for holes were compared with 18 photoemission values from three groups, mostly of simple oxides on GaN. A change of insulator within one group's values was 0.63 eV off, against 1.03 eV for predicting no change, but among the metal oxides alone it was hardly better than predicting no change. Barriers for electrons failed the same check (1.6 eV off, no better than no change), and oxynitrides, the interface's own dipole and the other properties are unchecked.", "properties": {"barrier for holes": {"bar": "missed, with an error in a change of 0.63 eV, where 0.5 was allowed and predicting no change gives 1.03", "least_change_taken_as_resolved": "0.65 eV"}}, "failed": {"barrier for electrons": "an error in a change of 1.63 eV, against a bar of 0.50 and 1.60 for predicting no change"}}, "known_limit": "Against 12 measured cases on GaN and SiC, ten of this method's conduction edges were within about 0.8 eV, as often high as low. MgO's was about 3 eV too low, and that of an oxide of Al and Ti 1.5 eV too high. So a change in the barrier for electrons between insulators was no better than predicting none.", "caveats": ["By our own rule, a cell is partly crystallised if its cations' strongest Bragg peak is over half a perfect crystal's. Glassy ones have 0.15 to 0.4 of it, and some lie between.", "The hybrid's gaps of these glasses can miss those of real films by about 2 eV either way. Silica's is 9.9 eV against a measured 8.9 (Afanas'ev and Stesmans, 2000), and MgO's barriers on GaN are 2.3 eV for holes and 0.1 for electrons, against a measured 1.2 and 2.8 (Supardan and colleagues, 2019)."], "quench_ps": 13.8, "partly_crystallised": false, "density_g_cm3": 2.864, "optical_permittivity_zz": 3.45, "gap_ev": {"r2scan": 3.304, "hse06": 4.367, "dielectric_dependent_pbe0": 5.495, "dielectric_dependent_pbe0_with_vibrations": 5.372}, "cations": {"Nb": {"anions_around": 5.545, "median_bond_angstrom": 1.956}, "Ti": {"anions_around": 5.222, "median_bond_angstrom": 1.904}}, "largest_force_left_ev_angstrom": 0.066, "structure_from_learned_potential": {"lattice_angstrom": [[12.948, 0.0, 0.0], [0.0, 12.948, 0.0], [0.0, 0.0, 12.948]], "sites_fractional": [["Nb", 0.4308, 0.3571, 0.3111], ["O", 0.059, 0.3464, 0.4245], ["O", 0.9547, 0.3999, 0.8131], ["Nb", 0.1699, 0.7126, 0.3867], ["O", 0.7226, 0.1368, 0.9198], ["O", 0.1178, 0.6376, 0.7158], ["O", 0.494, 0.2263, 0.9611], ["O", 0.0295, 0.9601, 0.298], ["O", 0.0719, 0.2253, 0.9019], ["O", 0.1994, 0.2139, 0.2902], ["O", 0.6229, 0.0403, 0.0472], ["O", 0.9463, 0.5335, 0.3386], ["O", 0.5741, 0.5264, 0.4977], ["O", 0.0449, 0.9367, 0.8955], ["Ti", 0.9322, 0.5488, 0.1697], ["Nb", 0.8973, 0.934, 0.8416], ["O", 0.2354, 0.4456, 0.0604], ["O", 0.9371, 0.0012, 0.5077], ["Nb", 0.5652, 0.1127, 0.9288], ["Ti", 0.225, 0.5149, 0.1946], ["O", 0.0473, 0.1577, 0.5384], ["Nb", 0.8838, 0.4687, 0.9382], ["Nb", 0.0804, 0.2853, 0.2818], ["O", 0.9736, 0.2345, 0.6869], ["O", 0.7644, 0.4874, 0.8873], ["O", 0.3988, 0.2212, 0.2638], ["O", 0.2068, 0.5952, 0.3227], ["Ti", 0.1443, 0.7206, 0.1111], ["O", 0.7663, 0.2678, 0.7501], ["O", 0.1769, 0.2898, 0.6535], ["O", 0.1951, 0.851, 0.0519], ["O", 0.0958, 0.6983, 0.9735], ["Nb", 0.0316, 0.3157, 0.5686], ["Nb", 0.2659, 0.3472, 0.7441], ["O", 0.812, 0.1837, 0.1135], ["O", 0.848, 0.9833, 0.9704], ["O", 0.6823, 0.2851, 0.5385], ["O", 0.7655, 0.4503, 0.3894], ["Ti", 0.7629, 0.061, 0.0525], ["Nb", 0.9071, 0.2911, 0.111], ["O", 0.1211, 0.7949, 0.2385], ["Nb", 0.9387, 0.903, 0.1816], ["Nb", 0.4743, 0.4467, 0.5766], ["Ti", 0.2974, 0.1549, 0.1914], ["O", 0.1249, 0.4123, 0.2321], ["O", 0.0298, 0.2268, 0.1494], ["Nb", 0.7369, 0.1171, 0.7675], ["O", 0.3397, 0.4531, 0.247], ["O", 0.1564, 0.4164, 0.858], ["Ti", 0.8985, 0.4091, 0.3859], ["Nb", 0.9416, 0.0837, 0.6328], ["Nb", 0.0756, 0.5103, 0.7665], ["Nb", 0.343, 0.149, 0.9612], ["O", 0.8206, 0.978, 0.1642], ["O", 0.0599, 0.6007, 0.1603], ["O", 0.0245, 0.7136, 0.4169], ["O", 0.8982, 0.5999, 0.0291], ["O", 0.2404, 0.2316, 0.0723], ["O", 0.0362, 0.3834, 0.032], ["O", 0.3893, 0.3532, 0.677], ["O", 0.3865, 0.5547, 0.6009], ["O", 0.7642, 0.4965, 0.596], ["O", 0.2273, 0.0604, 0.9466], ["O", 0.1702, 0.0126, 0.4152], ["O", 0.5943, 0.1131, 0.7762], ["O", 0.9723, 0.9673, 0.709], ["O", 0.2548, 0.8308, 0.3685], ["Ti", 0.9635, 0.7039, 0.9553], ["O", 0.8709, 0.3013, 0.9585], ["O", 0.322, 0.7239, 0.7263], ["O", 0.5823, 0.411, 0.6735], ["O", 0.2176, 0.6883, 0.5223], ["O", 0.8957, 0.3463, 0.5264], ["O", 0.7664, 0.9695, 0.7817], ["O", 0.0369, 0.9984, 0.1065], ["O", 0.0433, 0.4465, 0.6388], ["O", 0.4282, 0.3698, 0.4617], ["O", 0.9904, 0.1693, 0.3409], ["O", 0.8969, 0.1139, 0.8149], ["O", 0.2885, 0.2694, 0.8757], ["O", 0.8012, 0.1052, 0.6286], ["O", 0.9145, 0.3401, 0.2629], ["Nb", 0.7165, 0.3594, 0.6421], ["Nb", 0.0336, 0.0583, 0.4145], ["O", 0.2481, 0.0212, 0.2147], ["O", 0.8466, 0.644, 0.2201], ["O", 0.9755, 0.5791, 0.8575], ["O", 0.433, 0.0525, 0.8947], ["Nb", 0.261, 0.6338, 0.6532], ["O", 0.8587, 0.435, 0.0996], ["Nb", 0.1665, 0.3441, 0.9932], ["Nb", 0.9515, 0.25, 0.8409], ["O", 0.2356, 0.4899, 0.7141], ["Nb", 0.8931, 0.6899, 0.3532], ["O", 0.7842, 0.6662, 0.4434], ["O", 0.2537, 0.6424, 0.1301], ["O", 0.3877, 0.1073, 0.0901], ["O", 0.5525, 0.3864, 0.2704], ["Nb", 0.1304, 0.9654, 0.003], ["O", 0.884, 0.8229, 0.2989], ["O", 0.8958, 0.7929, 0.8607], ["Ti", 0.1814, 0.9294, 0.2963], ["Ti", 0.7122, 0.5431, 0.4785], ["O", 0.9544, 0.801, 0.0815]]}, "structure_after_r2scan": {"lattice_angstrom": [[12.733, 0.266, -0.634], [0.266, 12.953, 0.095], [-0.634, 0.095, 12.845]], "sites_fractional": [["Nb", 0.4226, 0.3472, 0.3414], ["O", 0.0931, 0.3217, 0.4292], ["O", 0.9539, 0.3978, 0.7996], ["Nb", 0.166, 0.7254, 0.3818], ["O", 0.7232, 0.1305, 0.9116], ["O", 0.0974, 0.6341, 0.6886], ["O", 0.5055, 0.2208, 0.9557], ["O", 0.0156, 0.9345, 0.3181], ["O", 0.0801, 0.2379, 0.909], ["O", 0.1913, 0.2295, 0.2633], ["O", 0.6262, 0.0187, 0.0238], ["O", 0.9313, 0.5097, 0.4183], ["O", 0.5725, 0.5485, 0.5152], ["O", 0.0515, 0.958, 0.9171], ["Ti", 0.9705, 0.5192, 0.1412], ["Nb", 0.9069, 0.9409, 0.8396], ["O", 0.238, 0.4499, 0.0729], ["O", 0.9208, 0.0121, 0.4926], ["Nb", 0.5649, 0.106, 0.907], ["Ti", 0.2196, 0.5242, 0.1984], ["O", 0.0582, 0.1389, 0.5371], ["Nb", 0.8909, 0.4663, 0.9224], ["Nb", 0.0691, 0.2932, 0.2809], ["O", 0.9873, 0.2221, 0.685], ["O", 0.7625, 0.4721, 0.8529], ["O", 0.3936, 0.2077, 0.2979], ["O", 0.2051, 0.6037, 0.3316], ["Ti", 0.1584, 0.7234, 0.1021], ["O", 0.7737, 0.275, 0.7602], ["O", 0.1937, 0.283, 0.6532], ["O", 0.2169, 0.8498, 0.0586], ["O", 0.1119, 0.698, 0.9611], ["Nb", 0.0508, 0.2965, 0.5654], ["Nb", 0.278, 0.3557, 0.7484], ["O", 0.7891, 0.1757, 0.109], ["O", 0.8515, 0.9728, 0.965], ["O", 0.6192, 0.3467, 0.6072], ["O", 0.7297, 0.4387, 0.4038], ["Ti", 0.7647, 0.0452, 0.0468], ["Nb", 0.8754, 0.2867, 0.1092], ["O", 0.1035, 0.7888, 0.2256], ["Nb", 0.9437, 0.8653, 0.1822], ["Nb", 0.4875, 0.4639, 0.6002], ["Ti", 0.3042, 0.1581, 0.1944], ["O", 0.0821, 0.4298, 0.2253], ["O", 0.0116, 0.2415, 0.1333], ["Nb", 0.735, 0.1253, 0.7584], ["O", 0.3148, 0.4363, 0.2743], ["O", 0.1639, 0.4273, 0.8506], ["Ti", 0.8633, 0.3941, 0.3907], ["Nb", 0.9377, 0.0837, 0.6202], ["Nb", 0.0678, 0.5096, 0.7466], ["Nb", 0.353, 0.1566, 0.9703], ["O", 0.8316, 0.9615, 0.1591], ["O", 0.0838, 0.6019, 0.1403], ["O", 0.0224, 0.7063, 0.4162], ["O", 0.9079, 0.5939, 0.0103], ["O", 0.2481, 0.2401, 0.0716], ["O", 0.0411, 0.4197, 0.0119], ["O", 0.4045, 0.3674, 0.7007], ["O", 0.3797, 0.5635, 0.6071], ["O", 0.7757, 0.4976, 0.6181], ["O", 0.2386, 0.0659, 0.9644], ["O", 0.1696, 0.0351, 0.3841], ["O", 0.5878, 0.122, 0.7571], ["O", 0.9752, 0.9722, 0.7062], ["O", 0.2462, 0.8431, 0.3514], ["Ti", 0.9739, 0.6998, 0.9393], ["O", 0.8792, 0.2994, 0.9531], ["O", 0.3048, 0.7141, 0.748], ["O", 0.5809, 0.4869, 0.7277], ["O", 0.2196, 0.7182, 0.5236], ["O", 0.9067, 0.3071, 0.4999], ["O", 0.7695, 0.9787, 0.7684], ["O", 0.0589, 0.9721, 0.1383], ["O", 0.0354, 0.4304, 0.6257], ["O", 0.433, 0.3796, 0.4865], ["O", 0.9854, 0.1672, 0.3211], ["O", 0.9001, 0.1144, 0.8229], ["O", 0.2974, 0.2826, 0.8862], ["O", 0.7956, 0.1209, 0.6225], ["O", 0.8937, 0.3422, 0.2584], ["Nb", 0.7058, 0.408, 0.7052], ["Nb", 0.0263, 0.0573, 0.4045], ["O", 0.2438, 0.0283, 0.1895], ["O", 0.8926, 0.5774, 0.2329], ["O", 0.973, 0.577, 0.8409], ["O", 0.4254, 0.0551, 0.8911], ["Nb", 0.2522, 0.6389, 0.6512], ["O", 0.8541, 0.4355, 0.0759], ["Nb", 0.1703, 0.356, 0.9886], ["Nb", 0.953, 0.2482, 0.834], ["O", 0.2271, 0.4908, 0.6996], ["Nb", 0.8951, 0.6524, 0.3608], ["O", 0.7742, 0.657, 0.4337], ["O", 0.272, 0.6437, 0.1462], ["O", 0.4087, 0.1239, 0.1045], ["O", 0.5365, 0.3785, 0.2917], ["Nb", 0.1503, 0.9746, 0.0281], ["O", 0.8776, 0.7732, 0.2666], ["O", 0.9125, 0.7972, 0.8417], ["Ti", 0.1663, 0.9424, 0.2746], ["Ti", 0.7089, 0.5433, 0.4913], ["O", 0.9592, 0.7878, 0.0616]]}, "run_times": ["r²SCAN and HSE06 on the channel's crystal in our DFT code (8 atoms): 8 s on 16 vCPUs (Intel Xeon).", "melt, quench and vibrations of the glass with PET-MAD, 6 runs (104 atoms): 1,770 to 3,631 s each on 4 vCPUs (AMD EPYC).", "r²SCAN relaxation of the glass in our DFT code, 6 runs (104 atoms): 393 to 1,127 s each on 16 vCPUs (AMD EPYC, Intel Xeon).", "levels of the glass in our DFT code, once with HSE06 and twice with dielectric-dependent PBE0, 6 runs (104 atoms): 400 to 1,163 s each on 16 vCPUs (AMD EPYC, Intel Xeon).", "melt and quench of the insulator on the channel with PET-MAD, 10 runs (274 atoms): 1,018 to 2,851 s each on 16 vCPUs (AMD EPYC, Intel Xeon).", "r²SCAN relaxation of the stack in our DFT code, 10 runs (370 atoms): 325 to 964 s each on 16 vCPUs (Intel Xeon)."]}